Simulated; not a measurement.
{"formula": "Ba4Ca5", "space_group": "I4/mmm", "property": "Bader charges", "method": {"name": "r²SCAN, with Bader's analysis of the density", "program": "our DFT code", "known_error": "In our tests on over 100 crystals, our DFT code's and VASP's mean charges of an element differed by 0.01 e in the median, and by about 0.3 e at most, in perchlorates, where our DFT code's match a calculation with all the electrons."}, "notes": ["Sites are numbered by element in the order of the structure's list, and are given only where an element's atoms differ by 0.05 e or more.", "A range is over the atoms of one site, which the magnetic order or its distortion makes unlike.", "A Bader charge is not an oxidation state: in a salt it's usually smaller, and in an alloy it also counts how the atoms share the space.", "Our own script averages the atoms' charges, and gives any maximum of the density on a bond between two like atoms of a non-metal or metalloid to those atoms.", "Electrons between the atoms, as in an electride, count as an atom's unless the density has a maximum there."], "caution": "The crystal's structure or ground state is in some doubt; see the notes after the results.", "structure": {"cell": {"a": 13.165, "c": 5.523}, "sites": [["Ba", "8h", 0.3353, 0.3353, 0], ["Ca", "2a", 0, 0, 0], ["Ca", "8i", 0.3461, 0, 0]], "relaxed_in": "r²SCAN", "starting_structure": "a calculated one from the Alexandria database"}, "values": {"mean_charges_e": {"Ba": 0.53, "Ca": -0.43}, "charges_of_unlike_sites_e": {"Ca1": -0.48, "Ca2": {"from": -0.5, "to": -0.33}}, "mean_basin_volumes_Å3": {"Ba": 47.8, "Ca": 57.4}}, "ground_state": {"method": "r²SCAN", "program": "our DFT code", "energy_above_hull_meV_per_atom": 34, "magnetic_order": "antiferromagnetic"}, "notes_on_the_results": {"notes": ["The remaining notes are on the crystal's structure and ground state.", "DFT often gives a metal weak moments that the real one lacks, so this one's may not be real.", "In its magnetic order, a distortion strains the crystal by up to 0.2%, which is averaged out in the structure that is given."]}, "run_times": {"this_property": ["Our DFT code, r²SCAN single point with Bader charges, 2 runs (18 atoms, 100 k-points, spin-polarised): 8.4 to 68 min each on 16 vCPUs (AMD EPYC)."]}}